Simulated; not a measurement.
{"formula": "Tl2PbTe2", "space_group": "R-3m", "property": "refractive index and optical absorption", "method": {"name": "r²SCAN with spin–orbit coupling, by independent particles, with the shift that would give HSE06's gap without the coupling, and without excitons, local fields or phonons", "program": "dft", "known_error": "In our tests it missed 15 measured gaps of compounds of Tl, Pb or Bi by 0.4 eV on average, mostly too low, and eight refractive indices were 4% too high."}, "notes": ["Each transition is smeared by 0.1 eV, which limits how well an onset is placed.", "The remaining notes are on the crystal's structure and ground state.", "The ground state's two gaps alone don't show whether spin–orbit coupling has inverted the bands.", "Without spin–orbit coupling, the gap in r²SCAN+rVV10 of a compound of Pb, Bi or Po can be far wider than the real one, as it is in PbTe and Bi₂Te₃.", "With spin–orbit coupling a gap in r²SCAN+rVV10 is usually too narrow, unless the bands are inverted, so it needn't be nearer the real one than the gap without."], "caution": "Some of these results are doubtful; see the notes after them.", "values": {"refractive_index_at_long_wavelengths": 5.32, "electronic_permittivity": 28.3, "refractive_index_at_589_nm": 5.61, "refractive_index_at_589_nm_by_polarisation": {"across c": 5.78, "along c": 5.26}, "birefringence_at_long_wavelengths": 0.811, "birefringence_at_589_nm": 0.555, "abbe_number": null, "onset_of_direct_absorption_at_1_per_μm_eV": 0.25, "onset_above_band_gap_eV": 0.0, "onset_of_direct_absorption_at_10_per_μm_eV": 0.99, "direct_absorption_at_589_nm_per_μm": 79, "efficiency_of_an_ideal_solar_cell_0.5_μm_thick_by_direct_absorption_percent": 2.6}, "structure": {"cell": {"a": 4.679, "c": 27.204}, "sites": [["Tl", "6c", 0, 0, 0.2038], ["Pb", "3a", 0, 0, 0], ["Te", "6c", 0, 0, 0.4]], "relaxed_in": "r²SCAN+rVV10", "starting_structure": "a calculated one from the Alexandria database"}, "ground_state": {"method": "r²SCAN+rVV10", "program": "dft", "energy_above_hull_meV_per_atom": 24, "magnetic_order": "none"}, "notes_on_the_results": {"notes": ["Every transition is moved up by 0.08 eV, which without the coupling would make the least direct gap 1.01 eV, as in HSE06. The coupling narrows r²SCAN's least direct gap by 0.76 eV, to 0.17 eV, which the shift makes 0.25 eV. The band gap is taken as 0.25 eV too, since the change in r²SCAN's would leave the one in HSE06 at 0.28 eV, above that direct gap.", "Some polarisation reaches 1 per μm at 0.25 eV, but from 0.50 to 0.67 eV none does, and only at 0.77 eV do they all. By axis, it is first reached at 0.25 eV across c and 0.77 eV along c. In between, the strongest absorption falls back to 0.26 per μm, at 0.59 eV.", "Up to 7 eV, the mean ε₂, smoothed by 0.1 eV, has a peak of 43 at 2.2 eV.", "Light of 589 nm lies above the direct gap, so the index there is the real part of a complex one, which we haven't tested and which can change fast with the wavelength. The mean index doesn't rise from 656 nm to 486, where it is 5.94 and 3.34, so it has no Abbe number.", "Sunlight (AM1.5G) offers 69.0 mA/cm² above the band gap of 0.25 eV, of which a film 500 nm thick on a mirror, with no reflection at its front, absorbs 63.3. With only the radiative loss of a perfect absorber with that gap, a film's efficiency would be 2.6%.", "Without the coupling, by the same functional and shift, absorption would reach 1 per μm at 1.35 eV, which is 0.58 eV above its band gap of 0.77 eV; at 589 nm the absorption would be 57 per μm and the index 7.06; a film's efficiency would be 15.7%.", "A weaker band lies below the main absorption, and the onset at 1 per μm may be either's.", "The remaining notes are on the crystal's structure and ground state.", "The crystal's relaxation began in space group C2/m with 5 atoms in the primitive cell, and ended within 0.03 Å of the higher symmetry of space group R-3m."]}, "run_times": {"this_property": ["r²SCAN single point, 2 runs (5 atoms): 14 s (64 k-points) and 20 s (240 k-points) on 4 vCPUs (Intel Xeon).", "r²SCAN single point with band energies, 3 runs (5 atoms, 147 k-points): from 15 s (bands at 81 k-points) to 19 s (bands at 220 k-points) on 4 vCPUs (Intel Xeon), summing to 50 s.", "HSE06 single point with band energies (5 atoms, 100 k-points, bands at 8 k-points): 29 s on 16 vCPUs (Intel Xeon).", "r²SCAN+SOC single point with band energies (5 atoms, 100 k-points, with a search for the band edges over many further k-points): 10 s on 16 vCPUs (AMD EPYC).", "r²SCAN+SOC ground state and band symmetries (5 atoms, 6×6×6 k-mesh): 19 s on 16 vCPUs (AMD EPYC).", "r²SCAN+SOC single point with independent-particle optics (5 atoms, 400 k-points, 3,200-point k-mesh for the optics, 134 bands): 3.5 min on 16 vCPUs (AMD EPYC).", "r²SCAN single point with independent-particle optics (5 atoms, 400 k-points, 3,200-point k-mesh for the optics, 67 bands): 33 s on 16 vCPUs (AMD EPYC).", "r²SCAN single point with independent-particle optics (5 atoms, 192 k-points, 96-point k-mesh for the optics, 67 bands, k·p interpolation between the k-points): 98 s on 4 vCPUs (Intel Xeon).", "Together these used 92 vCPU-minutes."]}}